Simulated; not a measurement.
{"formula": "CdGaSbS", "space_group": "R3m", "property": "point defect", "of": {"defect": "In on Cd's site"}, "method": {"name": "r²SCAN+rVV10 supercell at one k-point, searched from several starting structures in PBEsol, corrected for its size, and set against HSE06's band edges", "program": "VASP 6.6.1, with our DFT code for the band edges and the permittivity, and pydefect 0.10.1 for the correction", "known_error": "Twenty donors' levels were 0.15 eV from measured ones on average, but the seven deeper than 0.1 eV were 0.4 off and the worst 1.4; formation energies were 0.5 eV off for Schottky and Frenkel pairs, nearly all in halides, and a like calculation of neutral oxygen vacancies was 0.8 eV off."}, "notes": ["Charges from +1 to −1 were calculated, in a supercell of 48 atoms whose images lie 11.2 Å apart. There, at one mean-value k-point, away from Γ, VASP relaxed eleven defect structures with PBEsol, and then, with r²SCAN+rVV10, the best at each charge that the defect held. A relaxation stops, often at its first step in the second functional, once it is predicted to gain under 4 meV more in the first or 8 meV in the second, and that gain is counted. One that runs out of steps may have up to 50 meV left. The size correction (after Kumagai and Oba) uses a static permittivity of 11.7 to 12.4 by axis.", "The remaining notes are on the crystal's structure and ground state.", "Without spin–orbit coupling, a narrow gap in r²SCAN+rVV10 of a compound of Sb, Te, Hg or Tl can be too wide as well as too narrow.", "With spin–orbit coupling a gap in r²SCAN+rVV10 is usually too narrow, so it needn't be nearer the real one than the gap without."], "caution": "Some of these results are doubtful; see the notes after them.", "values": {"host_band_gap_eV": 0.91, "stable_charges": [1, -1], "further_charges_may_be_stable": true, "transition_levels": [{"charges": "+1/-1", "above_valence_band_eV": 0.89, "below_conduction_band_eV": 0.02}], "formation_energy_with_fermi_level_at_valence_band_top_eV": {"+1": 0.06, "-1": 1.84}, "formation_energy_with_fermi_level_in_mid_gap_eV": 0.51, "growth_for_these_energies": {"favours_the_defect": "most", "chemical_potentials_from_elements_at_0_K_eV": {"In": 0.0, "Cd": -0.03}, "in_equilibrium_with": ["the phases into which the crystal would decompose, in its place", "solid CdS from the Materials Project", "solid GaSb from the Materials Project", "solid GaS from the Materials Project", "solid InSb from the Materials Project"]}}, "structure": {"cell": {"a": 4.239, "c": 20.65}, "sites": [["Cd", "3a", 0, 0, 0], ["Ga", "3a", 0, 0, 0.489], ["Sb", "3a", 0, 0, 0.8655], ["S", "3a", 0, 0, 0.3762]], "relaxed_in": "r²SCAN+rVV10", "starting_structure": "a calculated one, made by putting other elements into a structure from the Materials Project or the Crystallography Open Database and relaxing it with the learned potential PET-OMat"}, "ground_state": {"method": "r²SCAN+rVV10", "program": "our DFT code", "energy_above_hull_meV_per_atom": 14, "magnetic_order": "none"}, "repeats": [{"of": "the study of a defect", "report": ["With r²SCAN+rVV10, our DFT code recomputed the charge states that are stable or nearly so, on VASP's structures, with its own PAW files and elemental energies. The conditions of growth, the permittivity and HSE06's shift of the band edges weren't recomputed. Our DFT code's orbitals weren't examined, so VASP's runs decide which states count, and which of them move with a band edge. VASP's values are in brackets. Counting from the valence-band top, it has (+1/0) shallow, about 0.013 eV from the conduction-band bottom by a hydrogen-like model, where VASP has (+1/−1) at 0.89 eV. The defect's formation energy in mid-gap is 0.50 eV (0.51 eV). A shallow level comes from our DFT code's own mass, but the search for a deeper state wasn't repeated.", "A shallow level is a hydrogen-like estimate from our DFT code's own mass, and the search for a deeper state wasn't repeated."], "run_times": {"this_calculation": ["Our DFT code, r²SCAN+rVV10 single point, 4 runs (48 atoms, 1 k-point): from 41 s to 88 s (spin-polarised) on 4 vCPUs (Intel Xeon), summing to 3.6 min.", "pydefect, finite-size charge corrections, 2 runs: 2 s each on 4 vCPUs (AMD EPYC).", "Our DFT code, r²SCAN+rVV10 single point with band energies, 2 runs (4 atoms, 196 k-points): 9 s (bands at 4 k-points) and 11 s (bands at 26 k-points) on 4 vCPUs (Intel Xeon).", "Together these used 16 vCPU-minutes."]}}], "notes_on_the_results": {"notes": ["Aligned by the mean electrostatic potential, HSE06's valence-band top lies 0.17 eV below r²SCAN+rVV10's, and its conduction-band bottom 0.24 eV above r²SCAN+rVV10's, whose gap is 0.50 eV with the supercell's settings. These values leave out spin–orbit coupling, which narrows the ground state's gap by 0.20 eV. Unless it is said below, a deep level stays put while those edges move, so its depth changes by that edge's shift.", "The level (+1/−1) takes more than one electron at once, but there the charge 0 lies 0.00 eV higher by a hydrogen-like estimate, so near that a negative U isn't shown.", "At a charge of +1, it has 3 S at 2.56 Å and 1 Sb at 2.78 Å, where Cd had 3 S at 2.60 Å and 1 Sb at 2.78 Å. At a charge of −1, it has 3 S at 2.82 to 2.86 Å and 1 Sb at 3.17 Å, where Cd had 3 S at 2.60 Å and 1 Sb at 2.78 Å, and lies 0.7 Å off the site.", "These energies put the crystal 14 meV per atom above its competing phases of other formulas, which is within the functional's error, so it is taken as level with them, which narrows the chemical potentials' range or fixes them.", "The level (+1/−1) lies inside r²SCAN's own conduction band, and would leave the gap if it moved with that edge to HSE06's. The level (+1/−1) lies so near the conduction-band bottom that the charge −1 may not be stable. Only the nearest neighbours are listed, so longer bonds may be left out."]}, "run_times": {"this_property": ["Our DFT code, r²SCAN single point, 2 runs (4 atoms): 6 s (108 k-points) and 8 s (392 k-points) on 4 vCPUs (AMD EPYC).", "Our DFT code, r²SCAN single point with band energies, 4 runs (4 atoms): from 5 s (196 k-points, bands at 4 k-points) to 13 s (242 k-points, bands at 150 k-points) on 4 vCPUs (AMD EPYC), summing to 32 s.", "Our DFT code, HSE06 single point with band energies (4 atoms, 196 k-points, bands at 1 k-point): 36 s on 16 vCPUs (AMD EPYC).", "Our DFT code, r²SCAN DFPT Γ-point phonons, permittivity and Born charges with their ground state (4 atoms, 392 k-points, further k-points of its own for the field's response): 1.7 min on 4 vCPUs (AMD EPYC).", "pydefect, finite-size charge corrections, 16 runs: 2 to 3 s each on 4 vCPUs (AMD EPYC), summing to 33 s.", "Its runs, timed or not, include those on the perfect crystal, and any on an element, but not those behind its hull of competing phases."]}}